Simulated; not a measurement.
{"formula": "Cs3Rb2H5", "space_group": "C2/m", "property": "spin–orbit splittings at the band edges", "method": {"name": "r²SCAN with spin–orbit coupling", "program": "dft", "known_error": "In our tests on 11 semiconductors with no atom heavier than tellurium, r²SCAN's split-off energies were typically 5% under the measured ones (in Carrier and Wei, arXiv:cond-mat/0403409), while its gaps are usually too narrow, and its spin splittings have had only one test against measurement (Sakano et al., arXiv:1205.3005)."}, "notes": ["The bands, and so the gap, were made self-consistent with spin–orbit coupling, with no atom moved.", "The crystal has an inversion, which with time reversal keeps every level twofold, so no band's spins are split.", "Coordinates of k are in the reciprocal axes of the conventional cell.", "The remaining notes are on the crystal's structure and ground state.", "The gap in r²SCAN+rVV10 is typically 20 to 30% too narrow, by our tests."], "values": {"r²SCAN_gap_without_the_coupling_eV": 2.69, "r²SCAN_gap_with_the_coupling_eV": 2.69, "valence_top_at": "zone-boundary point k = (0, 0, 0.5)", "conduction_bottom_at": "zone-boundary point k = (1, 0, −0.5)", "valence_spin_splitting_meV": 0, "valence_spin_splitting_coefficient_α_eV_Å": 0, "conduction_spin_splitting_meV": 0, "conduction_spin_splitting_coefficient_α_eV_Å": 0}, "structure": {"cell": {"a": 15.549, "b": 4.145, "c": 11.155, "beta": 125.51}, "sites": [["Cs", "2a", 0, 0, 0], ["Cs", "4i", 0.3868, 0, 0.6247], ["Rb", "4i", 0.1803, 0, 0.7818], ["H", "2d", 0, 0.5, 0.5], ["H", "4i", 0.2132, 0, 0.2978], ["H", "4i", 0.3927, 0, 0.0891]], "relaxed_in": "r²SCAN+rVV10", "starting_structure": "a calculated one from the Alexandria database"}, "ground_state": {"method": "r²SCAN+rVV10", "program": "dft", "energy_above_hull_meV_per_atom": 66, "magnetic_order": "none"}, "notes_on_the_results": {"notes": ["Without the coupling, neither edge is a threefold level that lies clear of the other bands, so no split-off energy is given."]}, "run_times": {"this_property": ["r²SCAN single point, 2 runs (10 atoms): 9 s (36 k-points) and 21 s (135 k-points) on 4 vCPUs (Intel Xeon).", "r²SCAN single point with band energies (10 atoms, 36 k-points, bands at 88 k-points): 11 s on 16 vCPUs (Intel Xeon).", "r²SCAN single point with band energies, 2 runs (10 atoms, 36 k-points): 15 s (bands at 6 k-points) and 18 s (bands at 47 k-points) on 4 vCPUs (Intel Xeon).", "r²SCAN+SOC single point with band energies (10 atoms, 36 k-points, with a search for the band edges over many further k-points): 10 s on 16 vCPUs (Intel Xeon).", "Together these used 9.8 vCPU-minutes."]}}